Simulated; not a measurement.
{"formula": "MoSe2", "space_group": "P6_3/mmc", "property": "an insulator's quasiparticle gap, as photoemission measures it", "method": {"name": "a repeat of G₀W₀, starting from the crystal as relaxed in r²SCAN+rVV10", "program": "VASP 6.6.1", "settings": {"start": "r²SCAN"}, "as_run": ["G₀W₀ was repeated only on a coarser k-mesh and with the smaller bases, with no estimate of the repeat's own error. The corrections for finer meshes and for the largest basis are our DFT code's in both results, and are unchecked."], "by_quantity": ["band gap, least direct gap: G₀W₀ from r²SCAN"], "the_first_calculation_in_general": "One step of many-body perturbation theory corrects a starting functional's band edges for screened exchange and correlation. Excitons, phonons and spin–orbit coupling, which usually lower absorption edges, are left out. Started from r²SCAN it averaged 0.1 eV above 24 simple solids' measured gaps, and started from HSE06 0.3, scattering by 0.2. From r²SCAN, shallow filled d levels left gaps too narrow, by 1.4 eV in CuCl and 0.5 in ZnO, probably partly because our basis is incomplete. Our DFT code calculates the quasiparticle levels. Our own scripts extrapolate them in plane waves and k-points, interpolate the corrections onto the crystal's denser bands, and for heavy atoms may estimate spin–orbit coupling from its effect in r²SCAN."}, "caution": "Some of these results are doubtful; see the notes after them.", "values": {"band_gap_by_G₀W₀_from_r²SCAN_in_eV": 1.3, "least_direct_gap_by_G₀W₀_from_r²SCAN_in_eV": 1.8, "excess_of_the_least_direct_gap_over_the_band_gap_by_G₀W₀_from_r²SCAN_in_eV": 0.5}, "structure": {"cell": {"a": 3.305, "c": 13.092}, "sites": [["Mo", "2c", "1/3", "2/3", 0.25], ["Se", "4f", "1/3", "2/3", 0.6234]], "relaxed_in": "r²SCAN+rVV10", "starting_structure": "a calculated one from the Materials Project"}, "notes_on_the_results": {"notes": ["VASP repeated G₀W₀ from r²SCAN on the ground state's structure, with its own PAW files, on 9 k-points. A band edge lies off that mesh, so the two codes are taken to differ there as they do on it. VASP also repeated the runs that extrapolate the basis, up to a cutoff of 165 eV in the screening, on a coarse mesh. The corrections for finer meshes and higher cutoffs are our DFT code's.", "Band gap by G₀W₀: 1.30 eV with VASP's runs in place of those of our DFT code, against 1.28 from our DFT code alone. The least direct gap is 1.80 eV, against 1.76.", "G₀W₀ was repeated only on a coarser k-mesh and with the smaller bases, with no estimate of the repeat's own error. The corrections for finer meshes and for the largest basis are our DFT code's in both results, and are unchecked."]}, "run_times": {"this_calculation": ["VASP, G₀W₀@r²SCAN quasiparticle energies with their ground state, 3 runs (6 atoms, 9 k-points): from 2.1 min (336 bands, 100 eV screening cutoff) to 2.9 min (656 bands, 165 eV screening cutoff) on 16 vCPUs, summing to 7.7 min."]}}